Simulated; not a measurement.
{"formula": "Ca2Pd3Ge", "space_group": "R-3m", "property": "surface energy and work function", "of": {"face": "(0 1 -1 2)", "termination": "half a plane of PdGe, with Ca at 0.98 Å beneath it as cut"}, "method": {"name": "r²SCAN on a slab", "program": "dft", "known_error": "In our r²SCAN tests, work functions were 0.2 eV too low on average and up to 0.7 (37 faces of 16 crystals), and five elements' mean surface energies within 21% of measurement; compounds' are untested."}, "notes": ["The surface stress is rough: in our test on one face of a metal, it went from 0.8 to 1.9 N/m with the mesh and the thickness.", "The cut leaves half of one plane on each side, and a face that ends in a whole plane can have very different values.", "The cut breaks 23.8 Ca–Pd (3.00 to 3.22 Å), 10.2 Ca–Ge (3.28 Å), 6.8 Ca–Ca (3.16 to 3.38 Å), 6.8 Pd–Ge (2.62 Å) and 6.8 Pd–Pd (2.81 Å) bonds per nm², for the two new faces together.", "The slab is bare and stoichiometric. A learned potential (PET-OMat) chose its cut and starting positions, from which r²SCAN relaxed it. A reconstruction may have been missed, and no other thickness was tried."], "values": {"surface_energy_J_per_m2": 1.01, "work_function_eV": 3.45, "tensile_surface_stress_averaged_over_directions_N_per_m": 1.6, "outer_atoms_move_out_from_slab_middle_A": {"Ge": -0.25, "Pd": -0.16}}, "structure": {"cell": {"a": 5.614, "c": 12.318}, "sites": [["Ca", "6c", 0, 0, 0.3716], ["Pd", "9d", 0.5, 0, 0.5], ["Ge", "3a", 0, 0, 0]], "relaxed_in": "r²SCAN", "starting_structure": "a calculated one from the Materials Project", "slab": {"atoms": 48, "thickness_A": 15.3, "surface_cell": {"a": 5.23, "b": 11.23, "gamma": 90.0}}}, "ground_state": {"method": "r²SCAN", "program": "dft", "energy_above_hull_meV_per_atom": 0, "magnetic_order": "none"}, "notes_on_the_results": {"notes": ["Another cut of this face gives 1.06 J/m², as the mean of its two sides."]}, "run_times": {"this_property": ["The learned potential PET-OMat, first guess at the structure, which DFT may not use (6 atoms): 4 s on 4 vCPUs (AMD EPYC).", "The learned potential PET-OMat, screening and relaxations of candidate slabs, 4 runs (at most 112 atoms): from 39 s (1 face) to 2.7 min (12 faces) on 16 vCPUs, summing to 4.8 min.", "r²SCAN relaxation in a fixed cell, 6 runs (cell with vacuum): from 33 s (24 atoms, 49 k-points, 5 steps) to 88 s (48 atoms, 28 k-points, 6 steps) on 16 vCPUs, summing to 6.1 min.", "r²SCAN single point, 6 runs: from 26 s (24 atoms, 100 k-points, cell with vacuum) to 79 s (48 atoms, 60 k-points, cell with vacuum) on 16 vCPUs (AMD EPYC), summing to 4.8 min.", "r²SCAN single point, 6 runs: from 28 s (6 atoms, 1,600 k-points) to 5.0 min (48 atoms, 55 k-points, cell with vacuum) on 4 vCPUs, summing to 12 min.", "Together these used 5.0 vCPU-hours.", "These runs were for 6 cuts of its faces together."]}}